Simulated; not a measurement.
{"formula": "BaSn3O4", "space_group": "P-62c", "property": "band gap under pressure", "method": {"name": "r²SCAN, from cells of slightly less and more volume with the shape and atoms relaxed, at 0 K", "program": "dft", "known_error": "In our tests of r²SCAN on nine mostly stiff crystals without moments, the gap's dE/d ln V was on average 1.0 eV from the measured one and its dE/dP 7 meV per GPa, though a soft crystal's error per GPa can be many times that."}, "notes": ["The slopes leave out spin–orbit coupling, which can change them.", "The remaining notes are on the crystal's structure and ground state.", "The gap in r²SCAN is typically 20 to 30% too narrow, by our tests."], "structure": {"cell": {"a": 7.706, "c": 6.069}, "sites": [["Ba", "2c", "1/3", "2/3", 0.25], ["Sn", "6h", 0.3464, 0.162, 0.25], ["O", "2d", "2/3", "1/3", 0.25], ["O", "6g", 0.3832, 0, 0]], "relaxed_in": "r²SCAN", "starting_structure": "a calculated one, made by putting other elements into a structure from the Materials Project or the Crystallography Open Database and relaxing it with the learned potential PET-OMat"}, "values": {"gap_slope_with_pressure_meV_per_GPa": -34.3, "gap_slope_with_log_volume_eV": 1.3, "least_direct_gap_slope_with_log_volume_eV": 1.3, "hydrostatic_bulk_modulus_GPa": 38.0}, "ground_state": {"method": "r²SCAN", "program": "dft", "energy_above_hull_meV_per_atom": 33, "band_gap_eV": 2.18, "band_gap_with_spin_orbit_eV": 2.17, "magnetic_order": "none"}, "notes_on_the_results": {"notes": ["With 2% less and more volume (steps of 0.02 in ln V), and the shape and atoms relaxed, the pressure changes by +0.81 and −0.71 GPa, which is a bulk modulus of 38.0 GPa. Each 1% of volume changes a by 0.42% and c by 0.16%.", "The r²SCAN gap changes by −27 meV when squeezed and by +25 meV when stretched, so dE/d ln V is 1.30 eV and dE/dP is −34.3 meV per GPa.", "The gap stays direct, so the least direct gap has nearly the same slope."]}, "run_times": {"this_property": ["r²SCAN relaxation in a fixed cell, 5 runs (16 atoms, 150 k-points): from 12 s (1 step) to 21 s (4 steps) on 16 vCPUs (AMD EPYC), summing to 78 s.", "r²SCAN single point with band energies, 3 runs (16 atoms, 36 k-points, bands at 28 k-points): 18 to 21 s each on 4 vCPUs (AMD EPYC), summing to 57 s.", "Together these used 25 vCPU-minutes."]}}